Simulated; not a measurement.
{"formula": "IrS2", "space_group": "Pnma", "property": "point defect", "of": {"defect": "Cl on S's site", "site": ["S", "4c", 0.4914, 0.25, 0.723]}, "method": {"name": "HSE06 supercell at one k-point, with the atoms held where r²SCAN left them after a search in PBEsol, and corrected for its size", "program": "VASP 6.6.1, with our DFT code for the band gap and the permittivities, and pydefect 0.10.1 for the correction", "known_error": "Twenty donors' levels were 0.13 eV from measured ones on average, but the eight deeper than 0.1 eV were 0.3 off and the worst 1.2."}, "notes": ["VASP then ran HSE06 on three of the defect's structures and on the perfect cell, with the atoms held. Those are the states that were stable in r²SCAN or might become so, and the hybrid hasn't tested any other charge. The valence-band top is the perfect cell's highest level, moved by r²SCAN's step from its k-point to the true top, and the gap of 1.1 eV is HSE06's by our DFT code. These values leave out spin–orbit coupling, which hardly changes the ground state's gap.", "Only the nearest neighbours are listed, so longer bonds may be left out.", "A shallow level's depth isn't the hybrid's own, since the model takes its mass and permittivity from the study in r²SCAN."], "caution": "Some of these results are doubtful; see the notes after them.", "values": {"host_band_gap_eV": 1.13, "stable_charges": [1, 0], "further_charges_may_be_stable": true, "transition_levels": [{"charges": "+1/0", "above_valence_band_eV": 1.08, "below_conduction_band_eV": 0.06, "kind": "shallow donor"}]}, "structure": {"cell": {"a": 19.949, "b": 3.58, "c": 5.655}, "sites": [["Ir", "4c", 0.0773, 0.25, 0.0733], ["Ir", "4c", 0.3038, 0.25, 0.0588], ["S", "4c", 0.1237, 0.25, 0.4531], ["S", "4c", 0.2633, 0.25, 0.6792], ["S", "4c", 0.3591, 0.25, 0.4366], ["S", "4c", 0.4914, 0.25, 0.723]], "relaxed_in": "r²SCAN", "starting_structure": "a measured one from the Crystallography Open Database"}, "ground_state": {"method": "r²SCAN", "program": "our DFT code", "energy_above_hull_meV_per_atom": 0, "magnetic_order": "none"}, "notes_on_the_results": {"notes": ["Charges from +1 to −1 were calculated, in a supercell of 96 atoms whose images lie 9.1 Å apart. There, at one mean-value k-point, away from Γ, VASP relaxed twelve defect structures with PBEsol, and then, with r²SCAN, the best at each charge that the defect held. A relaxation stops, often at its first step in the second functional, once it is predicted to gain under 4 meV more in the first or 8 meV in the second, and that gain is counted. One that runs out of steps may have up to 50 meV left. The size correction (after Kumagai and Oba) uses a static permittivity of 14.5 to 18.8 by axis. Of three sites it is on the one that is lowest at a charge of +1, by 1.12 and 1.14 eV in PBEsol. Its other charges were started only there, and on another site its levels may differ. Of the four sites that S has, only three were calculated.", "As the Fermi level rises through the gap, the defect's charge goes from +1 to 0. (+1/0) is shallow: no deeper state of its electron was found, and a hydrogen-like model with a calculated band mass of 1.1 free-electron masses binds it by roughly 0.058 eV. No negative state was found to be stable in the gap (though the crossing (+1/−1) lies only 0.16 eV inside the conduction band).", "Counting from the valence-band top, the study from r²SCAN's energies, in the same gap, has (+1/0) shallow, about 0.058 eV from the conduction-band bottom by a hydrogen-like model.", "At a charge of +1, it has 3 Ir at 2.46 to 2.50 Å, where S had 3 Ir at 2.40 Å.", "This method can miss carriers that trap themselves on low-spin Co in its oxides, so it may miss one on Ir here, and a shallow level may in truth be deep. At a charge of −1 the extra electrons spread widely from each of the search's usual starting structures that settled in PBEsol, whose conduction band lies too low. So four distorted starting structures were relaxed again at a k-point where that band lies 0.09 eV higher. The lowest structure that kept those electrons localised gave no such state back at the usual k-point, with its atoms held. A DX centre isn't ruled out.", "The remaining notes are on the crystal's structure and ground state.", "Only estimates put some other structures of this formula higher, so one may still be lower. They rest partly on stored DFT results in our DFT code's r²SCAN, and partly on a structure that a learned potential relaxed, and DFT didn't.", "At its size, the gap in r²SCAN is typically 20 to 40% too narrow, by our tests, and can be under half the real one."]}, "run_times": {"this_property": ["Our DFT code, r²SCAN single point (24 atoms, 24 k-points): 14 s on 4 vCPUs (AMD EPYC).", "Our DFT code, HSE06 single point with band energies (24 atoms, 42 k-points, bands at 4 k-points): 3.2 min on 32 vCPUs (AMD EPYC).", "Our DFT code, r²SCAN single point with band energies (24 atoms, 80 k-points, bands at 4 k-points): 9 s on 16 vCPUs (AMD EPYC).", "Our DFT code, r²SCAN DFPT Γ-point phonons, permittivity and Born charges with their ground state (24 atoms, 96 k-points, further k-points of its own for the field's response): 4.4 min on 16 vCPUs (AMD EPYC).", "pydefect, finite-size charge corrections, 15 runs: 2 to 4 s each on 4 vCPUs, summing to 40 s.", "Its runs, timed or not, include those on the perfect crystal, and the semilocal search for the defect's structures."]}}